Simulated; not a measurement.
{"formula": "Zn2In2S5", "space_group": "R3m", "property": "spin–orbit splittings at the band edges", "method": {"name": "r²SCAN with spin–orbit coupling", "program": "dft", "known_error": "In our tests on 11 semiconductors with no atom heavier than tellurium, r²SCAN's split-off energies were typically 5% under the measured ones (in Carrier and Wei, arXiv:cond-mat/0403409), while its gaps are usually too narrow, and its spin splittings have had only one test against measurement (Sakano et al., arXiv:1205.3005)."}, "notes": ["The bands, and so the gap, were made self-consistent with spin–orbit coupling, with no atom moved.", "Coordinates of k are in the reciprocal axes of the conventional cell."], "caution": "Some of these results are doubtful; see the notes after them.", "values": {"r²SCAN_gap_without_the_coupling_eV": 0.38, "r²SCAN_gap_with_the_coupling_eV": 0.36, "valence_top_at": "zone-boundary point k = (0, 0, 1.5)", "conduction_bottom_at": "Γ", "valence_spin_splitting_meV": 0, "valence_spin_splitting_coefficient_α_eV_Å": "under 0.05", "conduction_spin_splitting_meV": 0, "conduction_spin_splitting_coefficient_α_eV_Å": 0.07}, "measured": ["Measured: band gap 2.62 eV (IIIa, 300 K, direct, E perpendicular to c, reflection).", "Measured: band gap 2.65 eV (IIIa, 77 K, direct, E perpendicular to c, reflection)."], "structure": {"cell": {"a": 3.864, "c": 45.492}, "sites": [["Zn", "3a", 0, 0, 0], ["Zn", "3a", 0, 0, 0.1691], ["In", "3a", 0, 0, 0.407], ["In", "3a", 0, 0, 0.585], ["S", "3a", 0, 0, 0.0961], ["S", "3a", 0, 0, 0.2233], ["S", "3a", 0, 0, 0.3522], ["S", "3a", 0, 0, 0.4887], ["S", "3a", 0, 0, 0.951]], "relaxed_in": "r²SCAN+rVV10", "starting_structure": "a calculated one from the Materials Project"}, "ground_state": {"method": "r²SCAN+rVV10", "program": "dft", "energy_above_hull_meV_per_atom": 86, "magnetic_order": "none"}, "notes_on_the_results": {"notes": ["r²SCAN's gap with the coupling, 0.36 eV, is well under HSE06's with spin–orbit coupling, 0.84, which can make the spin splittings many times too large.", "Without the coupling, neither edge is a threefold level that lies clear of the other bands, so no split-off energy is given.", "Spins at the valence edge: the band's two branches lie within 1 meV of each other. Near the zone-boundary point k = (0, 0, 1.5) they have no splitting that is linear in k, or one with a coefficient under 0.05 eV Å.", "Spins at the conduction edge: the band's two branches lie within 1 meV of each other. Near Γ they part by 2αk, with a linear coefficient α of 0.07 eV Å across [0 0 1] and next to nothing along it. The spins circle round the point at right angles to k, in Rashba's pattern. Their component along any one axis makes up at most 50% of their squared length, with each direction of k weighted by its splitting squared.", "The remaining notes are on the crystal's structure and ground state.", "In r²SCAN+rVV10, a gap as narrow as this crystal's is often half the real one, or less."]}, "run_times": {"this_property": ["r²SCAN single point, 2 runs (9 atoms): 4 s (64 k-points) and 6 s (200 k-points) on 4 vCPUs.", "r²SCAN single point with band energies, 2 runs (9 atoms, 128 k-points): 16 s (bands at 13 k-points) and 42 s (bands at 88 k-points) on 4 vCPUs (Intel Xeon Platinum 8488C).", "r²SCAN+SOC single point with band energies (9 atoms, 100 k-points, with a search for the band edges): 42 s on 16 vCPUs (AMD EPYC).", "Together these used 16 vCPU-minutes."]}}